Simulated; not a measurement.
{"material": "amorphous Pb₅₀Te₅₀ oxide", "nominal_atomic_percent": {"O": 60.0, "Pb": 20.0, "Te": 20.0}, "how_its_cells_were_made": "The learned potential PET-MAD-S 1.6 cooled 6 melts of about 100 atoms (starting temperature 3300 to 3900 K) at 73 to 86 K/ps, with its pressure corrected to DFT's, to 45% of their starting temperature, and then to 300 K in a few ps. VASP, in r²SCAN+rVV10 without spin, then relaxed each glass's atoms and volume at 0 K. Springs kept the hot anions from pairing. So fast a quench leaves more disorder than a real glass has, and the composition may really crystallise or unmix.", "cell": "Number 3 of 6. One cell's values scatter about the glass's.", "atoms_in_the_cell": {"O": 60, "Pb": 20, "Te": 20}, "structure": {"method": "A learned potential's quench, last relaxed in r²SCAN+rVV10 by our DFT code.", "cubic_cell_side_angstrom": 12.201, "positions_angstrom": {"O": [[2.77, 1.85, 9.61], [2.05, 1.64, 2.57], [5.95, 9.11, 11.45], [7.72, 11.39, 1.55], [10.65, 10.0, 5.0], [3.08, 6.91, 8.65], [2.72, 0.4, 12.0], [5.46, 11.57, 5.91], [0.21, 0.32, 10.78], [7.25, 2.39, 5.89], [3.23, 6.26, 4.48], [0.47, 11.71, 4.2], [3.66, 10.09, 4.53], [11.59, 5.13, 9.71], [8.21, 8.48, 3.3], [9.32, 0.95, 4.28], [6.25, 2.67, 8.75], [4.32, 3.27, 3.08], [5.2, 12.0, 3.14], [1.95, 0.6, 6.75], [8.99, 5.88, 9.51], [11.99, 1.83, 5.5], [7.46, 1.27, 11.19], [6.11, 6.72, 9.12], [0.57, 7.38, 4.09], [4.13, 5.18, 6.94], [1.55, 6.12, 6.44], [4.75, 6.29, 11.45], [4.69, 2.3, 6.51], [2.47, 10.67, 1.74], [5.93, 9.56, 8.56], [8.4, 3.63, 3.54], [7.14, 2.95, 1.16], [1.68, 5.6, 2.24], [12.11, 5.06, 0.33], [2.63, 3.64, 0.77], [10.41, 2.39, 10.67], [0.4, 7.87, 8.93], [9.37, 11.34, 11.22], [0.27, 2.35, 0.31], [6.97, 5.71, 2.11], [7.09, 5.03, 7.28], [10.63, 7.3, 11.18], [9.75, 5.99, 2.83], [8.06, 6.57, 5.06], [1.02, 10.09, 11.54], [1.73, 6.61, 11.0], [12.2, 1.7, 8.29], [5.72, 7.41, 6.35], [9.99, 0.63, 6.95], [10.88, 10.43, 9.08], [8.16, 8.78, 10.06], [10.68, 8.47, 2.69], [4.92, 9.35, 2.25], [4.7, 0.33, 8.4], [10.83, 11.06, 2.31], [3.0, 7.92, 0.94], [7.38, 4.17, 10.81], [3.27, 11.04, 9.86], [8.28, 11.12, 8.6]], "Pb": [[4.64, 5.03, 9.4], [6.33, 7.21, 3.82], [4.13, 10.46, 7.57], [11.41, 1.1, 3.23], [9.09, 9.53, 1.27], [2.47, 2.64, 7.5], [4.04, 5.78, 1.42], [5.68, 4.19, 5.45], [0.99, 10.21, 9.27], [2.64, 0.24, 4.53], [8.36, 3.68, 8.76], [0.43, 7.35, 0.63], [7.01, 6.99, 11.33], [10.11, 8.17, 8.91], [8.92, 11.34, 5.68], [7.23, 1.62, 3.53], [9.66, 2.69, 5.79], [5.62, 11.16, 0.89], [9.09, 0.76, 0.53], [3.7, 8.27, 10.9]], "Te": [[6.15, 1.38, 7.34], [0.04, 2.26, 10.51], [0.75, 3.87, 1.49], [10.21, 5.48, 10.93], [9.6, 7.42, 4.13], [1.36, 5.77, 4.36], [5.49, 10.56, 4.31], [12.13, 0.48, 6.83], [7.12, 6.91, 7.49], [1.11, 11.72, 0.27], [6.45, 2.76, 11.61], [6.92, 10.19, 10.02], [9.78, 11.93, 9.45], [3.62, 2.21, 1.76], [3.04, 9.06, 2.51], [1.21, 6.21, 9.24], [3.94, 0.54, 10.24], [3.34, 6.84, 6.57], [11.83, 9.95, 3.53], [8.51, 4.67, 2.01]]}}, "density": {"method": "The volume that VASP's r²SCAN+rVV10 gave after the learned potential's quench.", "known_error": "It was 4% from the measured density (root mean square) in 45 oxide glasses and dense films.", "g_per_cm3": 7.0}, "thermal_conductivity": {"method": "Calculated by the harmonic theory of Allen and Feldman, in r²SCAN+rVV10 without spin, by our plane-wave PAW DFT code. That relaxed the cell's atoms again at its volume, to 0.003 eV/Å, and found its force constants by perturbation theory, at 500 eV and Γ. They were interpolated to 4×4×4 wavevectors, with the long-ranged forces of the Born charges. A mode's diffusivity sums its couplings to the others by the heat flux, and we gave that sum's delta function a Gaussian's standard deviation of 0.72 meV, which is four spacings of the lower half of the modes. The modes have Bose–Einstein statistics, and the structure is frozen at every temperature. Anharmonicity, the long free paths of sound waves, any electrons' heat and a film's interfaces are left out.", "known_error": "It usually reads low, and it failed its check on films. For about 55 bulk oxide glasses at room temperature, it gave a median 0.8 of the measured value, and 0.65 to 1.1 for eight in ten. About a quarter of those were measured as diffusivities, which we multiplied by our own heat capacities. For 19 oxide and nitride films the median was 0.8 too, but that range was 0.5 to 1.6, and it predicted the changes between one laboratory's films no better than assuming none. In–Zn and In–Ga–Zn oxides read 0.45 to 0.75, and no oxide of Hf or Zr could be checked. Other temperatures are nearly unchecked, and the cold values can be much lower still, as Si₃N₄'s was at 100 K.", "cautions": ["Some of these results are doubtful; see the notes after them."], "at_300_k_w_per_m_k": 0.394, "along_x_y_and_z_at_300_k_w_per_m_k": [0.38, 0.358, 0.443], "by_temperature_w_per_m_k": {"100 K": 0.243, "150 K": 0.304, "200 K": 0.346, "250 K": 0.374, "300 K": 0.394, "400 K": 0.418, "500 K": 0.431, "600 K": 0.439}, "notes_on_the_results": {"cautions": ["In this cell, some interpolated modes away from Γ are imaginary, and are left out."]}}, "dielectric_response": {"method": "Perturbation theory in r²SCAN+rVV10 by our DFT code, on a shifted 2×2×2 mesh, with the ions' part from the harmonic modes at Γ. One soft mode can dominate that part in a cell.", "known_error": "These weren't themselves checked against measurements. In 356 oxide cells both constants were a median 2% above those of a method in VASP, whose static constant erred by about 25% against measured oxides. That one was 1.6 to 1.8 times too high for five of nine films with much La or Zr, and only 0.4 to 0.6 of the four highest measured constants, those of Nb₂O₅, SrTa₂O₆, LaLuO₃ and a bismuth borate.", "electronic_dielectric_constant": 4.79, "static_dielectric_constant": 25.3, "mean_born_charges_e": {"O": -2.32, "Pb": 3.06, "Te": 3.91}}, "run_times": ["r²SCAN+rVV10 relaxation, perturbation theory with a field and Allen–Feldman sums in our DFT code (100 atoms): 1,013 s on 16 vCPUs (AMD EPYC)."]}